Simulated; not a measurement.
{"formula": "Pr2(HPO3)3·H2O", "space_group": "P2_1/c", "property": "point defect", "of": {"defect": "V on Pr's site", "site_is_one_of": [["Pr", "4e", 0.0903, 0.2129, 0.4619], ["Pr", "4e", 0.317, 0.0791, 0.2676]]}, "method": {"name": "r²SCAN supercell at one k-point, searched from several starting structures in PBEsol, corrected for its size, and set against HSE06's band edges", "program": "VASP 6.6.1, with our DFT code for the band edges and the permittivity, and pydefect 0.10.1 for the correction", "known_error": "Twenty-nine levels of Ti to Cu, nearly all in tetrahedral semiconductors, were 0.2 eV from measured ones on average, but both in gaps of over 3.5 eV were 0.8 too high; formation energies were 0.5 eV off for Schottky and Frenkel pairs, nearly all in halides, and a like calculation of neutral oxygen vacancies was 0.8 eV off."}, "notes": ["Charges from +3 to −4 were calculated, in a supercell of 160 atoms whose images lie 12.6 Å apart. There, at one mean-value k-point, away from Γ, VASP relaxed 43 defect structures with PBEsol, and then, with r²SCAN, the best at each charge that the defect held. A relaxation stops, often at its first step in the second functional, once it is predicted to gain under 4 meV more in the first or 8 meV in the second, and that gain is counted. One that runs out of steps may have up to 50 meV left. The size correction (after Kumagai and Oba) uses a static permittivity of 6.5 to 7.5 by axis.", "The remaining notes are on the crystal's structure and ground state.", "Pr is calculated as trivalent, with its 4f electrons held in the core, so their moment and levels are left out. Its PAW file is pslibrary's, regenerated with an added f projector that was set by agreement with VASP.", "The gap in r²SCAN is usually too narrow, but the 4f levels that are left out, above all Pr's and Tb's, can really lie inside a wide gap, and make the real one narrower still."], "caution": "Some of these results are doubtful; see the notes after them.", "values": {"stable_charges": null, "transition_levels": null}, "structure": {"cell": {"a": 9.634, "b": 8.048, "c": 13.611, "beta": 113.51}, "sites": [["Pr", "4e", 0.0903, 0.2129, 0.4619], ["Pr", "4e", 0.317, 0.0791, 0.2676], ["H", "4e", 0.1439, 0.7453, 0.3339], ["H", "4e", 0.2784, 0.0713, 0.8298], ["H", "4e", 0.3053, 0.7294, 0.5213], ["H", "4e", 0.3603, 0.0307, 0.7515], ["H", "4e", 0.5026, 0.6077, 0.4794], ["P", "4e", 0.0446, 0.6159, 0.3289], ["P", "4e", 0.2678, 0.6953, 0.1001], ["P", "4e", 0.4447, 0.2489, 0.0542], ["O", "4e", 0.0571, 0.1682, 0.1142], ["O", "4e", 0.0609, 0.0885, 0.2895], ["O", "4e", 0.1398, 0.0362, 0.8797], ["O", "4e", 0.1444, 0.5641, 0.0446], ["O", "4e", 0.1924, 0.6718, 0.6435], ["O", "4e", 0.3362, 0.1894, 0.1052], ["O", "4e", 0.3447, 0.1165, 0.7973], ["O", "4e", 0.3431, 0.1557, 0.4529], ["O", "4e", 0.4115, 0.6185, 0.181], ["O", "4e", 0.4179, 0.6597, 0.8707]], "relaxed_in": "r²SCAN", "starting_structure": "a measured one from the Crystallography Open Database"}, "ground_state": {"method": "r²SCAN", "program": "our DFT code", "energy_above_hull_meV_per_atom": 29, "magnetic_order_without_4f_moments": "none"}, "notes_on_the_results": {"notes": ["The band edges are HSE06's, by our DFT code, 7.4 eV apart. Aligned by the mean electrostatic potential, HSE06's valence-band top lies 0.79 eV below r²SCAN's, and its conduction-band bottom 0.37 eV above r²SCAN's, whose gap is 6.26 eV with the supercell's settings. The 4f electrons of Pr are held in the core, so any band edge, level or trapping that they would bring is left out. Unless it is said below, a deep level stays put while those edges move, so its depth changes by that edge's shift.", "The defect's levels aren't settled, since the perfect crystal itself may gain by the distortion that the defect sets off.", "What follows is what came out all the same, and none of it is settled. As the Fermi level rises through the gap, the defect's charge goes from +2 to +1, then 0, then −1, then −3, then −4. (+2/+1) lies 1.41 eV above the valence-band top and 6.02 eV below the conduction-band bottom. (+1/0) lies 2.28 eV above the valence-band top and 5.15 eV below the conduction-band bottom. (0/−1) lies 4.22 eV above the valence-band top and 3.20 eV below the conduction-band bottom. (−1/−3) lies 6.83 eV above the valence-band top and 0.60 eV below the conduction-band bottom. It takes more than one electron at once (negative U), and there the charge −2 lies 0.37 eV higher. (−3/−4) lies 6.86 eV above the valence-band top and 0.57 eV below the conduction-band bottom.", "At a charge of +2, it has 6 O at 1.78 to 2.02 Å, where Pr had 8 O at 2.35 to 2.64 Å, and lies 0.8 Å off the site, and 4 O atoms have moved 1.0 to 1.2 Å off their sites. At a charge of +1, with one unpaired electron and 90% of the atoms' spin on one V, it has 6 O at 1.82 to 2.06 Å, where Pr had 8 O at 2.35 to 2.64 Å, and lies 0.8 Å off the site, and 4 O atoms have moved 0.8 to 1.1 Å off their sites. At a charge of 0, with two unpaired electrons and 97% of the atoms' spin on one V, it has 6 O at 1.96 to 2.16 Å, where Pr had 8 O at 2.35 to 2.64 Å, and lies 0.6 Å off the site, and 3 O atoms have moved 0.6 to 0.7 Å off their sites. At a charge of −1, with three unpaired electrons and 99% of the atoms' spin on one V, it has 6 O at 2.12 to 2.53 Å, where Pr had 8 O at 2.35 to 2.64 Å, and lies 0.6 Å off the site. At a charge of −3, with one unpaired electron and 87% of the atoms' spin on one V, it has 1 H at 1.67 Å, 3 O at 1.73 to 2.17 Å and 1 P at 2.39 Å, where Pr had 8 O at 2.35 to 2.64 Å, and lies 2.1 Å off the site, and 3 O atoms have moved 1.8 to 2.2 Å off their sites.", "Formation energy, not settled: 1.30 eV with the Fermi level in mid-gap (−2.39 eV at the valence-band top and −3.67 eV at the conduction-band bottom), with chemical potentials, counted from the elements at 0 K, of −2.58 eV for V and −6.57 eV for Pr, in equilibrium with solid PH₃ from our own calculations, solid (H₃PO₄)₂·H₂O from the Materials Project, solid PrPO₄ from the Materials Project and solid VPO₄·H₂O (structure by analogy). By these energies the crystal can't form from H₂ and O₂ at 1000 K and 1 bar (−0.71 eV for H and −1.10 eV for O), so, of the growths that its competing phases allow, the one that needs the least of those gases is taken, whether or not it is the best. Where the energy is below zero, the defect would form until it had moved the Fermi level. These energies put the crystal 29 meV per atom above its competing phases of other formulas, which is within the functional's error, so it is taken as level with them, which narrows the chemical potentials' range or fixes them.", "At a charge of −1 the defect can capture a hole from the valence-band top, which frees 4.22 eV. Its luminescence isn't settled, since its levels aren't, so these numbers are only for information. The atoms then move, by 3.9 amu^½ Å in mass-weighted distance, and give 1.21 eV to phonons, so the emission peaks at 3.01 eV. Of that relaxation, 0.33 eV is the correction for the cell's size, mostly for the ions' polarisation beyond it. The motion and its forces are only those within the cell. By the forces that set off that motion, the phonons' mean energy is 89 meV, and so the Huang–Rhys factor is 14. That makes the band 0.77 eV wide at half its height in the cold, and 0.80 eV at 300 K. The two states' parabolas cross 1.9 eV up, which is the classical barrier to capture without light. Any error in HSE06's gap passes into these energies.", "At a charge of −2 and −4 at least one starting structure didn't settle, or rearranged the whole cell, and is left out. It didn't settle on every site, so a lower one may have been missed. Where V has a partly filled d or f shell, its levels are less sure, since r²SCAN misplaces such a shell.", "At a charge of −3 it has moved so far that it is really an interstitial beside a vacancy. Places off the site weren't searched at a charge of +2, and so small an ion may lie lower at one. Only the nearest neighbours are listed, so longer bonds may be left out."]}, "run_times": {"this_property": ["Our DFT code, r²SCAN single point (80 atoms, 12 k-points): 16 s on 16 vCPUs (Intel Xeon).", "Our DFT code, HSE06 single point with band energies (80 atoms, 9 k-points, bands at 2 k-points): 4.7 min on 32 vCPUs (Intel Xeon).", "Our DFT code, r²SCAN single point with band energies (80 atoms, 24 k-points, bands at 4 k-points): 43 s on 16 vCPUs (Intel Xeon).", "Our DFT code, r²SCAN DFPT Γ-point phonons, permittivity and Born charges with their ground state (80 atoms, 12 k-points): 75 min on 16 vCPUs (AMD EPYC).", "pydefect, finite-size charge corrections, 45 runs: 2 to 4 s each on 4 vCPUs, summing to 2.2 min.", "Its runs, timed or not, include those on the perfect crystal, and any on an element, but not those behind its hull of competing phases."]}}